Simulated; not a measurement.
{"formula": "V2FePt8", "space_group": "C2/m", "property": "magnetocrystalline anisotropy and orbital moments", "method": {"name": "r²SCAN with spin–orbit coupling, in the projected form, by second variation, summed by tetrahedra, without the spins' canting", "program": "dft", "known_error": "On 20 ferromagnetic metals in our tests, given their measured structures and orders, it had the measured easy direction for 16 and the anisotropy constant within a factor of two for 10, but another order can reverse its sign. r²SCAN has no unique form for spins that can tilt. On 60 random magnets with small cells, in the DFT code but with smearing, older PAW data and coarser k-meshes, the spin–orbit part in its multicollinear form, which we trust less, differed from the projected form's by a median of 21%, and had the other sign for 6."}, "notes": ["These values belong to the calculated collinear order, which may well not be the real one, and another order would have others.", "In the calculated order, spins are parallel out to 2.89 Å, and opposed in all of the Fe–V pairs at 3.90 Å and in none of the Fe–Fe pairs at 3.90 Å. The real crystal's pattern can be another.", "With so heavy an element, second variation can be a third off a self-consistent result.", "The anisotropy is for 0 K, and includes the dipolar energy. We haven't tested the orbital moments against measurements.", "An element's sites are numbered as they come in the structure.", "The remaining notes are on the crystal's structure and ground state.", "r²SCAN puts the magnetic metals Cr, Fe and Co too low in energy beside many of their compounds, so one that has been made can seem unstable, most of all where that element is among its competing phases.", "r²SCAN can give a metal moments that are too large, or that the real one lacks, and can choose the wrong order."], "caution": "The crystal's structure or ground state is in some doubt; see the notes after the results.", "structure": {"cell": {"a": 13.98, "b": 3.9, "c": 6.164, "beta": 105.61}, "sites": [["V", "4i", 0.2768, 0, 0.3535], ["Fe", "2a", 0, 0, 0], ["Pt", "4i", 0.0992, 0, 0.4556], ["Pt", "4i", 0.1804, 0, 0.9177], ["Pt", "4i", 0.3561, 0, 0.8006], ["Pt", "4i", 0.4547, 0, 0.2669]], "relaxed_in": "r²SCAN", "starting_structure": "a calculated one from the Alexandria database"}, "values": {"anisotropy_constant_MJ_per_m3": 1.37, "anisotropy_energy_meV_per_magnetic_atom": 0.46, "easy_axis": "[3 0 −1]", "hard_axis": "[0.17 0 1]", "direction_is_clear_of_the_k_point_error": true, "spin_magnetisation_T": 0.13, "orbital_moments_μB": {"spins along [3 0 −1]": {"V": 0.068, "Fe": 0.084, "Pt1": 0.029, "Pt2": 0.06, "Pt3": 0.037, "Pt4": 0.041}, "spins along b": {"V": 0.058, "Fe": 0.078, "Pt1": 0.018, "Pt2": 0.046, "Pt3": 0.025, "Pt4": 0.043}}}, "ground_state": {"method": "r²SCAN", "program": "dft", "energy_above_hull_meV_per_atom": 48, "magnetic_order": "ferrimagnetic", "kind_of_order_is_decided_in_this_method": false}, "notes_on_the_results": {"notes": ["Spin–orbit coupling is added to the collinear state by second variation. In r²SCAN the spin moments within atomic spheres are V −1.19, Fe 3.48, Pt1 0.07, Pt2 0.21, Pt3 0.11, Pt4 0.19 μB. The magnetic atoms are taken to be those of V and Fe.", "The easiest direction is [3 0 −1]. Spins along b cost 0.46 meV per magnetic atom more, and along [0.17 0 1], the hardest, 1.74. The barrier between the first two is K = 1.37 MJ/m³, to within about 0.09 from the k-points and how they are summed.", "In meV per magnetic atom, the energy along b less that along [3 0 −1] is made of +0.53 from spin–orbit coupling in second variation with smearing, −0.04 from removing the smearing and −0.02 from the dipolar fields between the atoms (without a sample's shape). Half the change in each element's spin–orbit energy is V −0.03, Fe +0.02, Pt +0.47. That splits what two elements cause together equally between them, and would add up to the first part if second order were exact.", "Orbital moments are means over a site's atoms, projected on orthogonalised (Löwdin) atomic orbitals, in second variation, and positive where parallel to the atom's spin.", "The anisotropy field 2|K|/M would be 25.9 T and the hardness 9.87, but no field, magnetic hardness or energy product is given as a value where μ₀M is under 0.2 T.", "The dipolar part is summed over the spin density of the run without spin–orbit coupling. It leaves out each atom's field on itself, taking an atom to be all the points that lie nearest to it.", "In its projected form, r²SCAN sees the spin density only along the direction that is being tested, so a tilt of the spins away from that direction has no exchange field. Symmetry lets the spins cant when they lie along some of these directions. The projected form leaves out the energy of that canting, which can exceed the whole anisotropy, and reverse its sign.", "The finest k-mesh has 7,290 points. The directions' energies are summed on it by tetrahedra, which have no smearing but converge more slowly with the k-mesh. The density, the spin and orbital moments and the elements' shares have a Gaussian smearing of 0.1 eV. The PAW data and the cutoff, of 627 eV, are the defaults of the DFT code.", "The remaining notes are on the crystal's structure and ground state.", "The magnetic order is undecided, since the lowest states are too close to rank with confidence."]}, "run_times": {"this_property": ["r²SCAN single point (11 atoms, 270 k-points, spin-polarised): 74 s on 8 vCPUs (Intel Xeon).", "NumPy and SciPy, dipolar sum over the spin density: 10 s on 8 vCPUs (Intel Xeon).", "r²SCAN single point with force-theorem magnetic anisotropy, continued from the converged state, 2 runs (11 atoms, 270 k-points, spin-polarised): 13 min (2,160-point k-mesh for the non-self-consistent bands) and 33 min (7,290-point k-mesh for the non-self-consistent bands) on 8 vCPUs (Intel Xeon).", "Together these used 6.3 vCPU-hours."]}}